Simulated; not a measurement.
{"formula": "LaAlUO6", "space_group": "P-31c", "property": "orbital make-up of the electronic states", "method": {"name": "r²SCAN, with Löwdin's projections of the states", "program": "our DFT code", "known_error": "In our tests on 61 crystals, our DFT code and VASP agreed within 0.05 eV on a centre and 1 point on a share nine times in ten, but another choice of orbitals often changes a share by 10 to 60% of itself, and typically moves a centre by 0.1 eV, or by 0.3 for an early metal's d and 0.7 for a metal's p."}, "notes": ["Our DFT code projects the states on free atoms' orbitals, made orthogonal by Löwdin's method, and our own script averages over energy, so counts and shares are approximate.", "A shell's centre is the mean energy of the middle 80% of its filled states, over all its element's atoms, and its marks are the means around their 10% and 90% points. Its count includes its share of the bonds, so a formally empty shell has one too.", "What a shell has below the lowest energy that is counted, as in the 2s bands of N, O and F, is left out, so its count can be short.", "Energies are from the valence-band top, and states are counted down to −12 eV. A shell may have gaps between its marks, so its centre is a mean and needn't be a level. Weight in a distant band can pull a mark far out, and the centre too.", "In reality the 5f states of U are much changed by spin–orbit coupling and by correlation, which are left out, so their figures are only a rough guide.", "The shares of the highest filled and the lowest empty state are means over any states that are degenerate with them. Those within 0.3 eV can differ, since a flatter band nearby can outweigh that state.", "The rest of the states lies in shells that aren't named, such as most elements' outer s, or in no orbital, as between the atoms. Most metals' empty p shells aren't projected on, so their neighbours' counts and shares take in part of that weight.", "The d shells of La and U are wide enough to take in part of the neighbours' states, so their weight in the filled states can be too high.", "The f shell of La is empty in the free atom, so its count is mixed in from other states, and its weight in the filled states depends much on the projection.", "The remaining notes are on the crystal's structure and ground state.", "Where empty 5f levels set the gap, that in r²SCAN can be far narrower than a hybrid functional's, and we haven't tested it against measurement.", "With spin–orbit coupling a gap in r²SCAN is usually too narrow, so it needn't be nearer the real one than the gap without."], "values": {"filled_shells": {"La 5d": {"electrons_per_atom": 1.0, "centre_eV": -2.67, "lower_mark_eV": -4.4, "upper_mark_eV": -1.0}, "La 4f": {"electrons_per_atom": 0.2, "centre_eV": -1.68, "lower_mark_eV": -3.5, "upper_mark_eV": -0.5}, "Al 3p": {"electrons_per_atom": 0.6, "centre_eV": -3.67, "lower_mark_eV": -4.3, "upper_mark_eV": -1.9}, "U 6d": {"electrons_per_atom": 1.6, "centre_eV": -3.43, "lower_mark_eV": -4.8, "upper_mark_eV": -1.8}, "U 5f": {"electrons_per_atom": 2.4, "centre_eV": -1.85, "lower_mark_eV": -3.5, "upper_mark_eV": -0.5}, "O 2p": {"electrons_per_atom": 4.7, "centre_eV": -2.19, "lower_mark_eV": -4.2, "upper_mark_eV": -0.6}}, "shares_within_0.3_eV_of_the_valence_band_top_percent": {"O 2p": 82, "U 5f": 8, "La 5d": 1, "La 4f": 1, "the rest": 8}, "shares_within_0.3_eV_of_the_conduction_band_bottom_percent": {"U 5f": 97, "O 2p": 2}, "shares_of_the_highest_filled_state_percent": {"O 2p": 90, "U 5f": 4, "La 4f": 1, "the rest": 5}, "shares_of_the_lowest_empty_state_percent": {"U 5f": 98, "La 5d": 1}}, "structure": {"cell": {"a": 5.296, "c": 10.363}, "sites": [["La", "2b", 0, 0, 0], ["Al", "2c", "1/3", "2/3", 0.25], ["U", "2d", "2/3", "1/3", 0.25], ["O", "12i", 0.022, 0.3769, 0.1457]], "relaxed_in": "r²SCAN", "starting_structure": "a calculated one from the Alexandria database"}, "ground_state": {"method": "r²SCAN", "program": "our DFT code", "energy_above_hull_meV_per_atom": 79, "magnetic_order": "none"}, "run_times": {"this_property": ["Our DFT code, r²SCAN single point with density of states (18 atoms, 108 k-points, 864-point k-mesh for the density of states): 31 s on 16 vCPUs (Intel Xeon)."]}}